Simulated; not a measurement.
{"fragment": "I2", "formula": "I2", "face": "HfN(100)", "about": "Part of a network of reactions for the thermal atomic layer deposition of HfN on itself. The slab was cut from the crystal at rev-vdW-DF2's lattice (a = 4.529 Å), and is 6.9 Å thick, with its lowest 50% of atoms held and Hf and N outermost. In rev-vdW-DF2 it had the lowest surface energy of 6 endings with the film's own formula, of 6 low-index faces that aren't polar, each in its smallest cell. In rev-vdW-DF2's tests of this slab with Cl, CO and an adatom, a finer k-mesh than the energies' moved an energy of adsorption by up to 0.02 eV (1.1%), a wider cell (where the site was the same) by 0.01 eV (0.6%), and more held layers by 0.07 eV (3.0%), where the percentages are of those energies' mean size. Its low work function can bring the program's warning of density in the vacuum, but 7.5 Å more vacuum moved the energies of NH₃, NH₂ and Br by at most 0.001 eV (0.1% of their binding). Vibrations are taken on a rigid slab, so by the reduced mass the stretch of a bond to one of its N, other than H's, can be a quarter or more too low.", "method": "Plane-wave PAW DFT. rev-vdW-DF2 made the structures and vibrations, from starts that learned potentials proposed, and r²SCAN+rVV10, optB88-vdW and RPBE are single points on those structures. optB88-vdW is close kin to rev-vdW-DF2, so their agreement shows little, and RPBE has no dispersion, so it binds large fragments too weakly. A star marks what is adsorbed. Each fragment is alone in its cell on a clean face, where a film that grows is crowded and rough. Energies are electronic, with no zero-point energy unless they say so. The slab is Hf40N40, with its lowest 40 atoms held, in a cell of 1.03 nm² by 22.5 Å, with a dipole correction. Its k-mesh is 2×2 shifted for structures and 3×3 for energies, which are extrapolated from a Gaussian smearing of 0.2 eV. Each energy had a search for lower electronic states. rev-vdW-DF2's also tested for a magnet, and the other methods have spin only where it found one. Free molecules and solids were relaxed in rev-vdW-DF2 too, in cells and meshes of their own, and each method has one cutoff for them and the slab. Atoms count as bonded within 1.22 times the sum of their covalent radii plus 0.1 Å, and hollows of different stacking aren't told apart. Wavenumbers are with the slab held still, so by the reduced mass the stretch of a bond to one of its atoms is too low, by up to about half where that atom is much the lighter.", "search": "The learned potential PET-MAD relaxed 40 starts, which were made by docking it at random sites. Another learned potential relaxed 48 more starts. DFT relaxed 2 of the proposed structures.", "known_errors": ["Against 9 binding energies of H, O and small molecules on Ru, Rh and Ir, derived from measurements, the mean absolute error was 0.33 eV (29% of the mean size) in rev-vdW-DF2, 0.49 (43%) in r²SCAN+rVV10, 0.33 (29%) in optB88-vdW and 0.29 (25%) in RPBE. In rev-vdW-DF2, all of them were too strong. RPBE's error is mostly that of NH₃ and two alkanes, which it binds too weakly or not at all. In rev-vdW-DF2, 7 differences between them of over 0.2 eV (0.61 on average) were 25% off, and 100% had the right sign. So rev-vdW-DF2 missed our pass mark (0.2 eV and 25%, with differences under 50% off and 85% right in sign). Trends between faces are barely tested. No measured case had a halogen, a precursor or a large ligand, or was on Mo or a compound.", "A random 75 early fragments were searched again, about three times as hard and from another seed. In rev-vdW-DF2 that found a state over 0.1 eV lower (3% of a mean formation energy) in 6 of them, by at most 0.8 eV. The larger ones among them had had about 50 to 65 starts on PET-MAD, where later ones have 112."], "first_starts_that_became_something_else_on_PET-MAD": {"2 I*": 40}, "outcome": "No minimum was found in which it stays whole. In rev-vdW-DF2 the lowest of its starts relaxed to 2 I*.", "run_times": ["a search for a fragment's poses with the learned potential PET-MAD (82 atoms): 122 s on 16 vCPUs (AMD EPYC).", "relaxations with a learned potential, and not DFT (82 atoms): 8 s on one shared H100.", "rev-vdW-DF2 relaxation of a slab, 3 runs (80 to 82 atoms): 41 to 218 s each on 16 vCPUs (AMD EPYC, Intel Xeon).", "rev-vdW-DF2 single point on a slab, with a search for lower electronic states, 2 runs (80 atoms): 29 to 457 s each on 16 vCPUs (AMD EPYC).", "r²SCAN+rVV10 single point on a slab, with a search for lower electronic states (80 atoms): 399 s on 16 vCPUs (Intel Xeon).", "optB88-vdW single point on a slab, with a search for lower electronic states (80 atoms): 164 s on 16 vCPUs (Intel Xeon).", "RPBE single point on a slab, with a search for lower electronic states (80 atoms): 51 s on 16 vCPUs (AMD EPYC)."]}